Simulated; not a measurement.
{"molecule": "Ni(EtCp)(OH)", "what": "How (ethylcyclopentadienyl)(hydroxo)nickel ionises, takes up an electron and breaks into ions, in the gas", "formula": "C7H10NiO", "ligands": {"EtCp": "ethylcyclopentadienyl", "OH": "hydroxo"}, "about": "Each species is calculated as one molecule in vacuum, in its lowest form found. Molecules are chosen to fill series, and some have never been made.", "series": ["The ions of M(EtCp)(OH), in the gas", "The ions of Ni(OH)X, in the gas", "The ions of Ni(EtCp)X, in the gas", "The ions of Ni(EtCp)₂₋ₙ(OH)ₙ, in the gas", "Ions by the loss of EtCp from M(EtCp)(OH), in the gas", "Ions by the loss of X from Ni(OH)X, in the gas", "Ions by the loss of EtCp from Ni(EtCp)X, in the gas", "Ions by the loss of OH from M(EtCp)(OH), in the gas", "Ions by the loss of OH from Ni(OH)X, in the gas", "Ions by the loss of X from Ni(EtCp)X, in the gas"], "method": {"program": "PySCF 2.15.1, with density fitting. Our own code converges most of its orbitals, by direct minimisation, moves the atoms, and does some of its sums in a faster order.", "structures": "Relaxed in ωB97X-D3(BJ) and def2-TZVP (def2-SVP on C and H past 12 atoms), with core potentials beyond Kr, and with diffuse s and p functions for an anion. Differences of its forces gave the harmonic vibrations. Hirshfeld's charges and spins rest on spherical, spin-restricted Hartree–Fock atoms in their ground configurations, with fractional fillings.", "search": "A neutral's shapes, conformers and spins were searched with the learned potential OrbMol-v2, and then with DFT. Each ion was relaxed in its likely spins, first in def2-SVP, from the neutral's structure, from forms that the potential proposed and, with up to 8 atoms, from stretched and bent ones. It's the lowest form that any start reached, even if its bonds changed. Other isomers weren't searched for, and may lie lower.", "energies": "Differences of single points on those structures, with all electrons and scalar relativity (X2C), in x2c-TZVPPall with diffuse s, p and d functions (on H, x2c-TZVPall with a diffuse s). Each electronic state is the lowest found in ωB97X-D3(BJ), and the other methods start from it. Open shells are unrestricted, and so is a singlet where that was found to lower it. The main method is ωB97M-V, whose VV10 term is added after convergence, and B2GP-PLYP is a double hybrid. Each species has the spin that is lowest in ωB97M-V, unless all three other functionals put another lower. PBE0, and r²SCAN more so, tend to spread a hole or an extra electron too widely, which makes such ions too stable. An anion counts only if it holds its electron, in ωB97M-V and at its own structure, since the energy of one that doesn't depends on the basis.", "shared_terms": "Every method's value includes the same spin–orbit shift, from two-component X2C with Boettger's screening, in a split-valence basis, with 30% exact and 70% non-collinear Slater exchange, whose spin part is scaled where a transition metal's spin would otherwise change. In tests that scaling itself lowered a state by up to 0.14 eV (2% of an ionisation energy), and which states had it isn't recorded. The shift can also miss much of a degenerate level's lowering, which matters most in small radicals of heavy metals. Adiabatic values and thresholds are for 0 K, with the same unscaled zero-point energies. Vertical ones have none. An affinity is positive where the anion lies below the neutral.", "neutrals_whose_search_was_refined_in_PBE0-D3(BJ)_in_dft": ["Ni(EtCp)(OH)", "EtCp", "Ni(EtCp)", "OH"]}, "checks_against_measurements": ["On 24 measured vertical ionisation energies of transition metals' compounds (d⁰ and d¹⁰ halides and oxides, metallocenes and two carbonyls), ωB97M-V is off by a mean of 0.22 eV (2.3%), which passes the limit of 5% that was set beforehand, as do its trends. It had no case like this one, so this counts as unchecked.", "On 23 measured adiabatic ionisation energies of transition metals' compounds (small oxides, carbonyls, Cp compounds and three monofluorides), ωB97M-V is off by a mean of 0.22 eV (2.9%), which passes the limit of 5% that was set beforehand, as do its trends. It had no case like this one, so this counts as unchecked.", "On 36 measured adiabatic electron affinities of transition metals' compounds (mostly oxides and carbonyls, with only two halides), ωB97M-V is off by a mean of 0.20 eV (9.8%), which passes the limit of 12% that was set beforehand, as do its trends. It had no case like this one, so this counts as unchecked.", "On 14 measured vertical detachment energies (two thirds of them of metal halides' closed-shell anions), ωB97M-V is off by a mean of 0.13 eV (2.7%), but that is too few to judge. It gave no value for 1 more. Its mean signed error is -2.0%, and its largest is 0.22 eV. Its differences between related molecules are 17% off, and 5 of the 5 that are clearly not zero have the right sign. The other methods' mean errors are PBE0-D3(BJ) 11.1% on 14, r²SCAN-D4 15.0% on 14, B2GP-PLYP-D3(BJ) 5.4% on 14, CCSD(T) 1.2% on 14.", "On 16 measured thresholds of dissociative ionisation (of halomethanes, three hydrides and three carbonyls), ωB97M-V is off by a mean of 0.25 eV (2.1%), which passes the limit of 3% that was set beforehand, as do its trends. It had no case like this one, so this counts as unchecked.", "Vertical affinities and the other thresholds have no check of their own."], "check_of_the_search": "120 of these molecules, of up to 25 atoms, were drawn at random and calculated again from other starts, with twice the search. Of 63 main-group ones, 59 kept their ionisation energies and adiabatic affinity within 0.05 eV (about 0.5% of an ionisation energy), and in 1 a value changed by over 0.2 eV or only one search found the ion. Of 57 with a transition metal, 54 kept their ionisation energies and adiabatic affinity within 0.05 eV (about 0.5% of an ionisation energy), and in none a value changed by over 0.2 eV or only one search found the ion.", "check_in_a_second_code": "Psi4 1.11 repeated ωB97M-V's single points for 56 small molecules drawn at random, from its own first guess and with no search for the electronic state. Of 99 adiabatic ionisation energies and affinities, 88 agree within 0.02 eV (about 0.2% of an ionisation energy, or 1% of an affinity), and 9 differ by over 0.1 eV. In 8 of those Psi4's total energies are the higher, as they would be if it stopped in a higher state. The median difference is 0.3 meV. ", "doubts": ["Some of these results are doubtful; see the notes after them."], "ionisation": {"vertical_ionisation_energy": {"eV": {"ωB97M-V": 8.05, "PBE0-D3(BJ)": 7.93, "r²SCAN-D4": 7.58, "B2GP-PLYP-D3(BJ)": 8.22}, "agreement": "They agree on its sign, and span 0.64 eV (8% of ωB97M-V's).", "of_which_eV": {"spin–orbit": 0.0}}, "adiabatic_ionisation_energy": {"eV": {"ωB97M-V": 7.8, "PBE0-D3(BJ)": 7.68, "r²SCAN-D4": 7.31, "B2GP-PLYP-D3(BJ)": 7.94}, "agreement": "They agree on its sign, and span 0.63 eV (8% of ωB97M-V's).", "of_which_eV": {"zero-point": 0.0, "spin–orbit": 0.0}}, "the_ion's_relaxation_from_the_neutral's_structure_in_ωB97M-V_eV": -0.25, "the_orbital_that_is_emptied_in_ωB97M-V": {"percent_on": {"C 2p": 79, "Ni 3d": 12, "O 2p": 5}, "rms_radius_Å": 1.9, "without_that_electron_it_is_a": "doublet"}}, "attachment": {"vertical_electron_affinity": {"eV": {"ωB97M-V": 0.65, "PBE0-D3(BJ)": 0.53, "r²SCAN-D4": 0.58, "B2GP-PLYP-D3(BJ)": 1.3}, "agreement": "They agree on its sign, and span 0.77 eV (118% of ωB97M-V's).", "of_which_eV": {"spin–orbit": 0.01}}, "adiabatic_electron_affinity": {"eV": {"ωB97M-V": 1.04, "PBE0-D3(BJ)": 0.95, "r²SCAN-D4": 0.89, "B2GP-PLYP-D3(BJ)": 1.68}, "agreement": "They agree on its sign, and span 0.79 eV (76% of ωB97M-V's).", "of_which_eV": {"zero-point": 0.08, "spin–orbit": 0.0}}, "anion's_vertical_detachment_energy": {"eV": {"ωB97M-V": 1.67, "PBE0-D3(BJ)": 1.51, "r²SCAN-D4": 1.49, "B2GP-PLYP-D3(BJ)": 2.28}, "agreement": "They agree on its sign, and span 0.79 eV (47% of ωB97M-V's).", "of_which_eV": {"spin–orbit": 0.0}}, "the_ion's_relaxation_from_the_neutral's_structure_in_ωB97M-V_eV": -0.31, "the_extra_electron's_orbital_in_the_relaxed_anion_in_ωB97M-V": {"percent_on": {"Ni 3d": 73, "Ni 4s": 13, "C 2p": 10}, "rms_radius_Å": 1.4, "without_that_electron_it_is_a": "triplet"}}, "breaking": {"a_threshold_is": "The least energy that an electron has to bring, for two parts at rest in their lowest forms. An ion can appear later than that, since no barrier or rate of breaking is calculated, and attachment happens only at the molecule's resonances, which aren't calculated either. A negative threshold means that the step gives out energy. To break a bond into neutrals or an ion pair, an electron usually has to excite the molecule first, which can take several eV more than the energy given. Only the breaks that are listed were calculated, and another, such as one within a ligand or the loss of H2 or HX, may need less.", "breaks": [{"parts": [{"species": "Ni(OH)", "name": "hydroxonickel", "spins": {"Ni(OH)": "doublet", "Ni(OH)⁺": "triplet", "Ni(OH)⁻": "triplet"}, "in_ωB97M-V_eV": {"adiabatic ionisation energy": 8.36, "adiabatic electron affinity": 0.98}}, {"species": "EtCp", "name": "ethylcyclopentadienyl radical", "spins": {"EtCp": "doublet", "EtCp⁺": "triplet", "EtCp⁻": "singlet"}, "in_ωB97M-V_eV": {"adiabatic ionisation energy": 7.92, "adiabatic electron affinity": 1.67}}], "thresholds": [{"bond dissociation energy at 0 K": "Ni(EtCp)(OH) → Ni(OH) + EtCp", "eV": {"ωB97M-V": 3.4, "PBE0-D3(BJ)": 3.44, "r²SCAN-D4": 3.63, "B2GP-PLYP-D3(BJ)": 3.8}, "agreement": "They agree on its sign, and span 0.40 eV (12% of ωB97M-V's).", "of_which_eV": {"zero-point": -0.14, "spin–orbit": -0.01}}, {"dissociative ionisation": "e⁻ + Ni(EtCp)(OH) → Ni(OH)⁺ + EtCp + 2 e⁻", "eV": {"ωB97M-V": 11.75, "PBE0-D3(BJ)": 11.74, "r²SCAN-D4": 11.94, "B2GP-PLYP-D3(BJ)": 11.86}, "agreement": "They agree on its sign, and span 0.20 eV (2% of ωB97M-V's).", "of_which_eV": {"zero-point": -0.14, "spin–orbit": -0.01}, "dissociation_energy_of_Ni(EtCp)(OH)⁺_into_these_in_ωB97M-V_eV": 3.96}, {"dissociative ionisation": "e⁻ + Ni(EtCp)(OH) → Ni(OH) + EtCp⁺ + 2 e⁻", "eV": {"ωB97M-V": 11.32, "PBE0-D3(BJ)": 11.25, "r²SCAN-D4": 11.39, "B2GP-PLYP-D3(BJ)": 11.6}, "agreement": "They agree on its sign, and span 0.35 eV (3% of ωB97M-V's).", "of_which_eV": {"zero-point": -0.12, "spin–orbit": -0.01}, "dissociation_energy_of_Ni(EtCp)(OH)⁺_into_these_in_ωB97M-V_eV": 3.53}, {"dissociative attachment": "e⁻ + Ni(EtCp)(OH) → Ni(OH)⁻ + EtCp", "eV": {"ωB97M-V": 2.42, "PBE0-D3(BJ)": 2.35, "r²SCAN-D4": 2.46, "B2GP-PLYP-D3(BJ)": 2.62}, "agreement": "They agree on its sign, and span 0.27 eV (11% of ωB97M-V's).", "of_which_eV": {"zero-point": -0.16, "spin–orbit": -0.01}, "dissociation_energy_of_Ni(EtCp)(OH)⁻_into_these_in_ωB97M-V_eV": 3.45}, {"dissociative attachment": "e⁻ + Ni(EtCp)(OH) → Ni(OH) + EtCp⁻", "eV": {"ωB97M-V": 1.73, "PBE0-D3(BJ)": 1.82, "r²SCAN-D4": 2.06, "B2GP-PLYP-D3(BJ)": 2.07}, "agreement": "They agree on its sign, and span 0.34 eV (20% of ωB97M-V's).", "of_which_eV": {"zero-point": -0.16, "spin–orbit": -0.01}, "dissociation_energy_of_Ni(EtCp)(OH)⁻_into_these_in_ωB97M-V_eV": 2.77}, {"ion pair": "e⁻ + Ni(EtCp)(OH) → Ni(OH)⁺ + EtCp⁻ + e⁻", "eV": {"ωB97M-V": 10.09, "PBE0-D3(BJ)": 10.13, "r²SCAN-D4": 10.37, "B2GP-PLYP-D3(BJ)": 10.13}, "agreement": "They agree on its sign, and span 0.28 eV (3% of ωB97M-V's).", "of_which_eV": {"zero-point": -0.17, "spin–orbit": -0.01}}]}, {"parts": [{"species": "Ni(EtCp)", "name": "(ethylcyclopentadienyl)nickel", "spins": {"Ni(EtCp)": "doublet", "Ni(EtCp)⁺": "triplet", "Ni(EtCp)⁻": "triplet"}, "in_ωB97M-V_eV": {"adiabatic ionisation energy": 6.67, "adiabatic electron affinity": 0.59}}, {"species": "OH", "name": "hydroxyl radical", "spins": {"OH": "doublet", "OH⁺": "triplet", "OH⁻": "singlet"}, "in_ωB97M-V_eV": {"adiabatic ionisation energy": 12.98, "adiabatic electron affinity": 1.7}}], "thresholds": [{"bond dissociation energy at 0 K": "Ni(EtCp)(OH) → Ni(EtCp) + OH", "eV": {"ωB97M-V": 4.03, "PBE0-D3(BJ)": 4.1, "r²SCAN-D4": 4.41, "B2GP-PLYP-D3(BJ)": 3.56}, "agreement": "They agree on its sign, and span 0.85 eV (21% of ωB97M-V's).", "of_which_eV": {"zero-point": -0.16, "spin–orbit": -0.03}}, {"dissociative ionisation": "e⁻ + Ni(EtCp)(OH) → Ni(EtCp)⁺ + OH + 2 e⁻", "eV": {"ωB97M-V": 10.7, "PBE0-D3(BJ)": 10.61, "r²SCAN-D4": 10.74, "B2GP-PLYP-D3(BJ)": 10.75}, "agreement": "They agree on its sign, and span 0.14 eV (1% of ωB97M-V's).", "of_which_eV": {"zero-point": -0.1, "spin–orbit": 0.0}, "dissociation_energy_of_Ni(EtCp)(OH)⁺_into_these_in_ωB97M-V_eV": 2.91}, {"dissociative ionisation": "e⁻ + Ni(EtCp)(OH) → Ni(EtCp) + OH⁺ + 2 e⁻", "eV": {"ωB97M-V": 17.01, "PBE0-D3(BJ)": 17.06, "r²SCAN-D4": 17.41, "B2GP-PLYP-D3(BJ)": 16.49}, "agreement": "They agree on its sign, and span 0.92 eV (5% of ωB97M-V's).", "of_which_eV": {"zero-point": -0.2, "spin–orbit": -0.03}, "dissociation_energy_of_Ni(EtCp)(OH)⁺_into_these_in_ωB97M-V_eV": 9.21}, {"dissociative attachment": "e⁻ + Ni(EtCp)(OH) → Ni(EtCp)⁻ + OH", "eV": {"ωB97M-V": 3.45, "PBE0-D3(BJ)": 3.37, "r²SCAN-D4": 3.54, "B2GP-PLYP-D3(BJ)": 2.88}, "agreement": "They agree on its sign, and span 0.66 eV (19% of ωB97M-V's).", "of_which_eV": {"zero-point": -0.2, "spin–orbit": -0.02}, "dissociation_energy_of_Ni(EtCp)(OH)⁻_into_these_in_ωB97M-V_eV": 4.49}, {"dissociative attachment": "e⁻ + Ni(EtCp)(OH) → Ni(EtCp) + OH⁻", "eV": {"ωB97M-V": 2.33, "PBE0-D3(BJ)": 2.53, "r²SCAN-D4": 2.8, "B2GP-PLYP-D3(BJ)": 1.83}, "agreement": "They agree on its sign, and span 0.97 eV (42% of ωB97M-V's).", "of_which_eV": {"zero-point": -0.15, "spin–orbit": -0.03}, "dissociation_energy_of_Ni(EtCp)(OH)⁻_into_these_in_ωB97M-V_eV": 3.37}, {"ion pair": "e⁻ + Ni(EtCp)(OH) → Ni(EtCp)⁺ + OH⁻ + e⁻", "eV": {"ωB97M-V": 9.0, "PBE0-D3(BJ)": 9.03, "r²SCAN-D4": 9.13, "B2GP-PLYP-D3(BJ)": 9.01}, "agreement": "They agree on its sign, and span 0.13 eV (1% of ωB97M-V's).", "of_which_eV": {"zero-point": -0.1, "spin–orbit": 0.0}}]}], "notes": ["In ωB97M-V the lowest dissociative ionisation here is e⁻ + Ni(EtCp)(OH) → Ni(EtCp)⁺ + OH + 2 e⁻, at 10.70 eV. It's the lowest in the other methods too.", "In ωB97M-V the lowest dissociative attachment here is e⁻ + Ni(EtCp)(OH) → Ni(OH) + EtCp⁻, at 1.73 eV. Another is lower in B2GP-PLYP-D3(BJ)."]}, "structures": [{"species": "Ni(EtCp)(OH)", "spin": "triplet", "⟨S²⟩_in_ωB97M-V": 2.01, "spins_relaxed": ["singlet", "triplet"], "electronic_energies_of_other_low_spins_over_this_one_eV": {"singlet": {"ωB97M-V": 0.51, "PBE0-D3(BJ)": 0.46, "r²SCAN-D4": 0.39, "B2GP-PLYP-D3(BJ)": 0.52, "note": "This is a mixture of spins (⟨S²⟩ is 1.01 in ωB97M-V), so the pure singlet's gap may differ much. It's probably about twice as large."}}, "in_ωB97X-D3(BJ)": {"parts": [{"part": "Ni", "count": 1, "Hirshfeld_charge_e": 0.3, "Hirshfeld_spin": 1.48}, {"part": "EtCp", "count": 1, "distances_Å": {"Ni–C": [2.148, 2.149, 2.164, 2.174, 2.177]}, "Hirshfeld_charge_e": -0.03, "Hirshfeld_spin": 0.32}, {"part": "OH", "count": 1, "distances_Å": {"Ni–O": 1.764}, "Hirshfeld_charge_e": -0.27, "Hirshfeld_spin": 0.2}], "angles_degrees": {"EtCp–Ni–O": [164]}, "zero_point_energy_eV": 4.191, "atoms_Å": "Ni 0.000 0.000 0.000; C 0.826 -1.978 -0.158; C 1.710 -1.070 -0.819; C 2.079 -1.076 -2.279; C 0.881 -1.240 -3.216; C 2.164 -0.137 0.160; C 1.570 -0.466 1.414; C 0.743 -1.607 1.217; H 0.296 -2.807 -0.626; H 2.608 -0.137 -2.509; H 2.806 -1.888 -2.458; H 0.147 -0.435 -3.056; H 1.198 -1.218 -4.271; H 0.366 -2.199 -3.045; H 2.834 0.701 -0.032; H 1.708 0.072 2.351; H 0.142 -2.103 1.978; O -1.053 1.246 -0.671; H -0.783 1.949 -1.265"}}, {"species": "Ni(EtCp)(OH)⁺", "spin": "doublet", "⟨S²⟩_in_ωB97M-V": 1.07, "spins_relaxed": ["doublet", "quartet"], "starts_relaxed": {"by the learned potential": 56, "by DFT": 6}, "in_ωB97X-D3(BJ)": {"parts": [{"part": "Ni", "count": 1, "Hirshfeld_charge_e": 0.41, "Hirshfeld_spin": 1.08}, {"part": "EtCp", "count": 1, "distances_Å": {"Ni–C": [2.071, 2.13, 2.135, 2.148, 2.16]}, "Hirshfeld_charge_e": 0.69, "Hirshfeld_spin": -0.33}, {"part": "OH", "count": 1, "distances_Å": {"Ni–O": 1.693}, "Hirshfeld_charge_e": -0.11, "Hirshfeld_spin": 0.25}], "angles_degrees": {"EtCp–Ni–O": [155]}, "zero_point_energy_eV": 4.19, "atoms_Å": "Ni 0.000 0.000 0.000; C 0.301 -1.703 1.252; C 0.290 -2.043 -0.174; C -0.666 -2.970 -0.835; C -0.893 -2.719 -2.324; C 1.426 -1.371 -0.788; C 2.050 -0.610 0.199; C 1.352 -0.821 1.471; H -0.428 -2.053 1.984; H -0.239 -3.981 -0.678; H -1.612 -2.965 -0.270; H 0.032 -2.842 -2.907; H -1.625 -3.438 -2.718; H -1.283 -1.704 -2.501; H 1.696 -1.418 -1.843; H 2.904 0.055 0.056; H 1.606 -0.337 2.415; O -1.440 0.684 -0.569; H -2.306 0.395 -0.875"}}, {"species": "Ni(EtCp)(OH)⁻", "spin": "doublet", "⟨S²⟩_in_ωB97M-V": 0.76, "spins_relaxed": ["doublet", "quartet"], "starts_relaxed": {"by the learned potential": 30, "by DFT": 4}, "in_ωB97X-D3(BJ)": {"parts": [{"part": "Ni", "count": 1, "Hirshfeld_charge_e": 0.03, "Hirshfeld_spin": 0.91}, {"part": "EtCp", "count": 1, "distances_Å": {"Ni–C": [2.063, 2.296, 2.319, 2.714, 2.721]}, "Hirshfeld_charge_e": -0.61, "Hirshfeld_spin": 0.04}, {"part": "OH", "count": 1, "distances_Å": {"Ni–O": 1.849}, "Hirshfeld_charge_e": -0.42, "Hirshfeld_spin": 0.05}], "angles_degrees": {"EtCp–Ni–O": [158]}, "zero_point_energy_eV": 4.107, "atoms_Å": "Ni 0.000 0.000 0.000; C 1.318 -1.863 -0.249; C 2.272 -1.106 -0.992; C 2.601 -1.302 -2.450; C 1.622 -0.583 -3.390; C 2.715 -0.051 -0.172; C 2.045 -0.132 1.084; C 1.208 -1.292 1.061; H 0.832 -2.781 -0.592; H 3.627 -0.940 -2.647; H 2.604 -2.382 -2.690; H 1.630 0.501 -3.194; H 1.875 -0.749 -4.454; H 0.592 -0.930 -3.213; H 3.405 0.742 -0.478; H 2.218 0.515 1.947; H 0.678 -1.724 1.913; O -1.361 1.038 -0.698; H -1.028 1.515 -1.466"}}], "notes_on_the_results": {"doubts": ["The double hybrid lies 0.65 eV outside the other functionals' range for the adiabatic electron affinity (and over 0.6 eV for the anion's vertical detachment energy and the vertical electron affinity). Either side may be wrong, as where one determinant describes a species badly.", "In ωB97M-V, Ni(EtCp)(OH)⁺ is a mixture of spins (⟨S²⟩ is 1.07, against 0.75 for a pure doublet), and no energy is corrected for that.", "In the reference determinant of B2GP-PLYP-D3(BJ), Ni(OH) is a mixture of spins (⟨S²⟩ is 1.60, against 0.75 for a pure doublet), which makes B2GP-PLYP-D3(BJ) less sure.", "In B2GP-PLYP-D3(BJ), Ni(OH) slid away from the electronic state that it started in.", "The methods disagree on the spin of Ni(OH)⁻: the singlet is lower in B2GP-PLYP-D3(BJ), by up to 0.42 eV. The relaxed Ni(OH)⁻ is taken as the triplet in every method.", "The methods disagree on the spin of EtCp⁺: the singlet is lower in ωB97M-V, by up to 0.08 eV. The relaxed EtCp⁺ is taken as the triplet in every method.", "The methods disagree on the spin of Ni(EtCp)⁺: the singlet is lower in B2GP-PLYP-D3(BJ), by up to 0.13 eV. The relaxed Ni(EtCp)⁺ is taken as the triplet in every method.", "The singlet of Ni(EtCp)⁻ lies too close to its triplet to be sure of its spin.", "In ωB97M-V, Ni(EtCp)(OH)⁺ at the neutral's structure is a mixture of spins (⟨S²⟩ is 1.21, against 0.75 for a pure doublet), and no energy is corrected for that."]}, "run_times": ["ωB97X-D3(BJ) relaxations of a neutral species, with its vibrations, and its single points in four functionals and with spin–orbit coupling, and its ions at that structure, its Hartree–Fock orbitals and its dipole in small fields, in PySCF, 3 runs (16 to 19 atoms): 939 to 2,854 s each on 8 vCPUs (AMD EPYC).", "search over the ions' shapes, conformers and spins, with the learned potential OrbMol-v2, 4 runs (3 to 19 atoms): 18 to 136 s each on 4 vCPUs (AMD EPYC).", "ωB97X-D3(BJ) relaxations of a cation, with its vibrations, and its single points in four functionals and with spin–orbit coupling, in PySCF, 3 runs (16 to 19 atoms): 622 to 2,816 s each on 8 vCPUs (AMD EPYC).", "ωB97X-D3(BJ) relaxations of an anion, with its vibrations, and its single points in four functionals and with spin–orbit coupling, in PySCF, 3 runs (16 to 19 atoms): 391 to 4,070 s each on 8 vCPUs (AMD EPYC, Intel Xeon).", "search over shapes, conformers and spins, with the learned potential OrbMol-v2 (3 atoms): 11 s on 4 vCPUs (AMD EPYC).", "ωB97X-D3(BJ) relaxations of a neutral species, with its vibrations, and its single points in four functionals and with spin–orbit coupling, and its ions at that structure, its Hartree–Fock orbitals and its dipole in small fields, in PySCF, 2 runs (2 to 3 atoms): 21 to 290 s each on 4 vCPUs (AMD EPYC).", "ωB97X-D3(BJ) relaxations of a cation, with its vibrations, and its single points in four functionals and with spin–orbit coupling, in PySCF, 2 runs (2 to 3 atoms): 16 to 206 s each on 4 vCPUs (AMD EPYC).", "ωB97X-D3(BJ) relaxations of an anion, with its vibrations, and its single points in four functionals and with spin–orbit coupling, in PySCF, 2 runs (2 to 3 atoms): 16 to 391 s each on 4 vCPUs (AMD EPYC)."]}